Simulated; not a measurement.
{"formula": "Sn3(BF4)F5", "space_group": "P2_1/c", "property": "dielectric response", "method": {"name": "r²SCAN perturbation theory for the field, and r²SCAN+rVV10 finite displacements for the vibrations, at 0 K", "program": "dft", "known_error": "In our tests against measurements, in r²SCAN, electronic permittivities of main-group and closed-shell compounds were typically 4% too high (65 crystals)."}, "notes": ["The indices and the reflectance, at normal incidence, hold well below the gap and above the vibrations, and the polarisability is by Clausius and Mossotti's relation. A single permittivity is a mean over directions, and the single index and the reflectance follow from the mean electronic permittivity. The principal indices are listed lowest first, and the birefringence is their spread.", "Tensors have x along a and y in the plane of a and b, and a Born tensor is that of the atom at its site's listed position, with a row for each direction of the field. An element's sites are numbered in the structure's order.", "The listed frequencies are harmonic, at Γ and transverse, with each degenerate set given once. Stability away from Γ wasn't calculated.", "The values leave out spin–orbit coupling.", "The remaining notes are on the crystal's structure and ground state.", "The gap of a halide in r²SCAN+rVV10 is typically 25 to 35% too narrow, by our tests."], "caution": "Some of these results are doubtful; see the notes after them.", "structure": {"cell": {"a": 9.929, "b": 7.467, "c": 10.668, "beta": 98.03}, "sites": [["Sn", "4e", 0.0555, 0.1576, 0.1805], ["Sn", "4e", 0.2132, 0.6371, 0.0604], ["Sn", "4e", 0.3228, 0.1094, 0.9415], ["B", "4e", 0.4154, 0.5936, 0.8038], ["F", "4e", 0.0489, 0.6115, 0.9066], ["F", "4e", 0.0699, 0.7317, 0.1732], ["F", "4e", 0.18, 0.1249, 0.773], ["F", "4e", 0.1708, 0.5895, 0.4753], ["F", "4e", 0.1872, 0.2742, 0.0176], ["F", "4e", 0.3888, 0.0556, 0.3769], ["F", "4e", 0.3606, 0.5604, 0.6766], ["F", "4e", 0.3479, 0.7434, 0.8458], ["F", "4e", 0.4467, 0.1272, 0.6868]], "relaxed_in": "r²SCAN+rVV10", "starting_structure": "a measured one from the Crystallography Open Database"}, "values": {"static_permittivity": null, "electronic_permittivity": 2.88, "ionic_permittivity": null, "refractive_index": 1.7, "principal_refractive_indices": [1.689, 1.692, 1.711], "birefringence": 0.022, "reflectance_below_the_gap": 0.067, "electronic_polarisability_Å3_per_formula_unit": 18.0, "static_permittivity_tensor": null, "electronic_permittivity_tensor": [[2.87, 0, -0.02], [0, 2.85, 0], [-0.02, 0, 2.92]], "born_charges_e": [{"site": "Sn1", "mean": 3.06, "tensor": [[2.92, 0.12, -0.4], [0.17, 3.04, 0.18], [-0.3, 0.13, 3.23]]}, {"site": "Sn2", "mean": 3.03, "tensor": [[2.67, -0.24, -0.08], [-0.31, 3.29, -0.12], [-0.04, -0.02, 3.11]]}, {"site": "Sn3", "mean": 2.99, "tensor": [[3.14, 0.06, 0], [0.04, 2.95, -0.1], [-0.05, 0, 2.89]]}, {"site": "B", "mean": 2.78, "tensor": [[3.02, 0.09, 0.04], [-0.05, 2.49, -0.13], [0.01, 0.05, 2.82]]}, {"site": "F1", "mean": -1.37, "tensor": [[-1.22, 0.33, -0.7], [0.25, -1.29, 0.14], [-0.89, 0.38, -1.6]]}, {"site": "F2", "mean": -1.41, "tensor": [[-1.73, 0.09, 1.13], [0.15, -0.88, -0.02], [1.37, -0.03, -1.62]]}, {"site": "F3", "mean": -1.5, "tensor": [[-1.32, 0.52, -0.8], [0.49, -1.33, 0.46], [-0.93, 0.5, -1.84]]}, {"site": "F4", "mean": -1.52, "tensor": [[-1.47, 0.51, -0.11], [0.53, -2.04, -0.37], [-0.21, -0.37, -1.04]]}, {"site": "F5", "mean": -1.46, "tensor": [[-1.54, 0.26, 0.76], [0.46, -1.68, -0.29], [0.84, -0.13, -1.17]]}, {"site": "F6", "mean": -1.16, "tensor": [[-0.87, 0.26, 0.23], [0.23, -1.61, -0.47], [0.24, -0.46, -1.0]]}, {"site": "F7", "mean": -1.2, "tensor": [[-0.91, 0.04, -0.28], [0.04, -0.87, -0.11], [-0.26, -0.18, -1.81]]}, {"site": "F8", "mean": -1.16, "tensor": [[-0.99, 0.34, 0.27], [0.35, -1.39, -0.22], [0.26, -0.24, -1.11]]}, {"site": "F9", "mean": -1.08, "tensor": [[-1.69, 0.1, -0.07], [0.04, -0.69, 0.02], [-0.05, 0.04, -0.86]]}], "infrared_active_frequencies_cm-1": [24, 40, 45, 46, 47, 52, 57, 59, 61, 66, 68, 70, 75, 75, 81, 83, 84, 87, 92, 95, 97, 103, 104, 111, 112, 118, 125, 138, 140, 145, 149, 149, 157, 175, 181, 185, 189, 206, 220, 232, 237, 240, 252, 257, 270, 281, 299, 317, 323, 340, 342, 342, 343, 348, 357, 366, 388, 389, 420, 441, 446, 511, 512, 514, 519, 520, 526, 772, 772, 999, 1005, 1008, 1022, 1105, 1134], "permittivity_that_each_adds": null, "other_optical_frequencies_cm-1": [7, 35, 35, 42, 42, 46, 49, 53, 54, 56, 61, 64, 66, 70, 71, 72, 76, 78, 81, 85, 89, 94, 96, 98, 101, 107, 110, 118, 121, 127, 129, 142, 143, 154, 154, 166, 183, 184, 189, 206, 206, 211, 221, 230, 236, 254, 273, 281, 282, 311, 319, 334, 335, 342, 345, 345, 347, 357, 363, 381, 422, 426, 439, 465, 510, 512, 516, 519, 520, 524, 770, 772, 1000, 1014, 1021, 1051, 1099, 1106], "highest_polar_longitudinal_frequency_cm-1": 1173}, "ground_state": {"method": "r²SCAN+rVV10", "program": "dft", "energy_above_hull_meV_per_atom": 0, "magnetic_order": "none"}, "notes_on_the_results": {"notes": ["Light that passes straight through the layers has indices of 1.689 and 1.710, which differ by 0.021.", "The static permittivity is too unsure to count as a result. A polar vibration, at 24 cm⁻¹, is too near zero to tell whether the crystal would distort, since for such a vibration a real frequency under 29 cm⁻¹ can't be told from an imaginary one. As calculated, the static permittivity would be 16.9 along b, and from 13.2 to 18.6 in the plane of a and c, with a mean of 16.3. The polar vibrations' mean frequency, weighted by what each adds and taken over inverse squares, is only roughly 53 cm⁻¹.", "The lowest optical vibration's kinetic energy is 58% F and 40% Sn, and the highest one's 79% B and 21% F.", "The structure's symmetry forbids piezoelectricity.", "The remaining notes are on the crystal's structure and ground state.", "The crystal's relaxation moved far from the starting structure.", "Its volume ends 7% smaller and its cell's a ends 8% shorter than in the measured structure from which it began. The calculation leaves out thermal and zero-point expansion."]}, "run_times": {"this_property": ["r²SCAN+rVV10 finite-difference Γ-point phonons with their ground state (52 atoms, 18 k-points): 17 min on 16 vCPUs (AMD EPYC).", "r²SCAN DFPT permittivity and Born charges with their ground state (52 atoms, 18 k-points, further k-points of its own for the field's response): 54 s on 16 vCPUs (AMD EPYC).", "Together these used 4.7 vCPU-hours."]}}